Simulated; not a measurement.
{"formula": "Ba2LaWO6", "space_group": "C2/m", "property": "magnetic ground state among collinear orders", "method": {"name": "r²SCAN+U (U = 3 eV on W)", "program": "dft", "known_error": "On oxides and halides with a U in our tests, it told rightly whether a magnet has a net moment or is an antiferromagnet in 158 of 184, missed measured ordered moments by 0.3 μB on average, and gave an order to 10 of 11 that really have none. Its competing phases and elements may have used one too. Put on one zero, their energies agreed within 0.13 meV per atom in nine of ten, but about one magnetic run in fifty ended in another state."}, "notes": ["The moments are spins alone, and a site's is that within a sphere whose radius is about 0.4 of its atom's shortest bond. That holds only a third to three quarters of a 4d or 5d ion's spin.", "The values with spin–orbit coupling rest on a further run, with no atom moved and the spins started along c. All the others leave it out.", "The gap in r²SCAN+U may be too narrow, but a U on Mo or W can also open a gap in a crystal that is really a metal.", "The magnetic orders were compared without spin–orbit coupling, which is strong on W, and can change which is lowest.", "A U can give moments to a compound with one d electron that really has none, as it does the metal SrVO₃, and VO₂, whose ions really pair."], "caution": "Some of these results are doubtful; see the notes after them.", "structure": {"cell": {"a": 10.447, "b": 6.116, "c": 6.171, "beta": 125.48}, "sites": [["Ba", "4i", 0.2473, 0, 0.7378], ["La", "2a", 0, 0, 0], ["W", "2d", 0, 0.5, 0.5], ["O", "4i", 0.2801, 0, 0.2124], ["O", "8j", 0.038, 0.2669, 0.3101]], "relaxed_in": "r²SCAN+U (U = 3 eV on W)", "starting_structure": "a calculated one from the Alexandria database"}, "values": {"magnetic_order": "antiferromagnetic", "kind_of_order_is_decided_in_this_method": true, "net_moment_μB_per_formula_unit": 0.0, "site_moments_μB": {"W": [0.42, -0.42]}, "with_spin_orbit": {"sizes_of_spin_moments_μB": {"W": 0.41}}, "without_it_on_the_same_k_points": {"sizes_of_spin_moments_μB": {"W": 0.42}}, "list_of_orders": [{"order": "the ground state's order (spins opposed in half of the W–W pairs at 6.05 Å, 2/3 at 6.11 Å and all at 6.17 Å)", "energy_meV_per_magnetic_atom": -16.2}, {"order": "spins opposed in half of the W–W pairs at 6.05 Å, 2/3 at 6.11 Å and none at 6.17 Å", "energy_meV_per_magnetic_atom": -10.0}, {"order": "spins opposed in all of the W–W pairs at 6.05 Å, none at 6.11 Å and all at 6.17 Å", "energy_meV_per_magnetic_atom": -6.9}, {"order": "spins opposed in none of the W–W pairs at 6.05 Å, 2/3 at 6.11 Å and all at 6.17 Å", "energy_meV_per_magnetic_atom": -6.9}, {"order": "parallel spins", "energy_meV_per_magnetic_atom": 0}]}, "ground_state": {"method": "r²SCAN+U", "program": "dft", "energy_above_hull_meV_per_atom": 29}, "notes_on_the_results": {"notes": ["By their coarse meshes of k-points, the list's energies can be several meV off.", "The lowest calculated mixture of competing phases rests on the fitted energy of W, with which that metal's compounds are usually off by 0.1 eV for each of its atoms, and seldom by over 0.3. Alloys and other metal-rich compounds of W are left out in r²SCAN+U, and one of them might lower the mixture.", "Spins are opposed in half of the W–W pairs at 6.05 Å and in 2/3 at 6.11 Å. The spins form alternating (1 1 −1) layers, 4.3 Å apart. With its spins parallel, the net moment is 1.00 μB per formula unit, which counts the spin outside the spheres too.", "This is the lowest state found from 12 collinear starts. The list's distances and energies, per W, are from rougher runs with fewer k-points, on one structure close to the final one. With the two compared states relaxed and with the full k-points, this state lies 16.3 meV per W below parallel spins. The list leaves out further states, from +0.5 up.", "The electrons with a U may settle in several states, and this is the lowest that a search found in this cell. A run that starts from free atoms' orbitals, with high parallel spins, ends instead in another insulating state. That lies 2 meV per atom above the lowest state that a search of the orbitals finds, with both on a starting guess that a learned potential had relaxed and DFT hadn't."]}}